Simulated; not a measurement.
{"material": "amorphous Si₇₉Sr₁₄Ba₇ oxynitride with 15% N", "family": "silicate glasses and oxynitrides", "design": {"base": "Si", "second": "Sr", "second_percent": 14, "third": "Ba", "third_percent": 7, "fourth": null, "fourth_percent": 0, "nitrogen": 15}, "nominal_atomic_percent": {"Ba": 2.63, "N": 9.37, "O": 53.11, "Si": 29.64, "Sr": 5.25}, "method": "One cell of this glass, which learned potentials quenched from the melt and DFT then relaxed. One cell's values scatter about the glass's. Springs kept the hot anions from pairing. So fast a quench leaves more disorder than a real glass has, and the composition may really crystallise or unmix. VASP then calculated the cells in r²SCAN+rVV10 at one k-point, without spin. A cell counts as relaxed if no force is over 0.15 eV/Å. A learned potential proposes how the ions follow a strain or a field, and directions in which it slides are pinned. That can leave one cell's modulus a fifth too high. The moduli are Voigt's averages, an upper bound. Neighbours are counted within 1.32 times the cation's usual distance to its three nearest anions, and their means are over the cations. The mean bond length averages each kind of bond's median. The formation energy is from the elements' crystals and molecules, whose runs had their own cutoff and k-meshes, with no correction. The electrons' responses are plain r²SCAN's. The spectrum is of independent electrons on a finer mesh, with the empty bands raised by HSE06's shift. Tauc's line is fitted where α is 30,000 to 200,000 per cm, and no gap is given where it ends well below the cells' lowest transitions. The index is at 633 nm, from ε∞ in a finite field, with that spectrum's dispersion.", "check_against_measurements": {"summary": "Against measurements on dense films and bulk glasses of oxides and oxynitrides, this method's mean error, and its root-mean-square error in a change, were: density 1% low and 5% (45 cases); Young's modulus 18% low and 21% (29 cases); index 1% high and 3% (34 cases); dielectric constant κ 3% low and 37% (76 cases); Tauc gap 13% low and 23% (31 cases, and 1 with no value). Over amorphous materials of all sorts, they were 1% high and 2% for 50 bond lengths, and 1% high and 13% for 53 coordination numbers. No formation energy or thermal conductivity was compared.", "properties": {"density": {"bar": "met", "least_change_taken_as_resolved": "12%"}, "Young's modulus": {"bar": "missed, with an error in a change of 21% (23% among films), against a bar of 11% and 64% for predicting no change", "least_change_taken_as_resolved": "26%"}, "refractive index": {"bar": "missed, with an error in a change of 4.1% among films, against a bar of 3.5% and 19% for predicting no change", "least_change_taken_as_resolved": "7%"}, "dielectric constant κ": {"bar": "missed, with an error in a change of 37% (45% among films), against a bar of 15% and 90% for predicting no change", "least_change_taken_as_resolved": "57%"}, "Tauc gap": {"bar": "missed, with an error in a change of 23%, against a bar of 9% and 39% for predicting no change", "least_change_taken_as_resolved": "26%"}, "mean bond length": {"bar": "missed, with an error in a change of 2.7% among films, against a bar of 2% and 22% for predicting no change", "least_change_taken_as_resolved": "4%"}, "mean coordination number": {"bar": "missed, with an error in a change of 13% (15% among films), against a bar of 10% and 69% for predicting no change", "least_change_taken_as_resolved": "17%"}}}, "atoms_in_the_cell": {"Ba": 3, "N": 8, "O": 52, "Si": 28, "Sr": 5}, "density_g_per_cm3": 3.018, "youngs_modulus_gpa": 67.063, "mean_coordination": 4.556, "mean_bond_length_angstrom": 1.988, "formation_energy_ev_per_atom": -2.792, "static_dielectric_constant": 6.864, "refractive_index": 1.606, "tauc_gap_ev": 5.648, "bulk_modulus_gpa": 44.154, "shear_modulus_gpa": 26.893, "electronic_dielectric_constant": 2.538, "hse06_gap_between_levels_at_gamma_ev": 4.345, "failures": [], "structure_from_the_learned_potential": {"cubic_cell_side_angstrom": 11.255, "positions_angstrom": {"Ba": [[9.784, 5.728, 5.154], [6.522, 3.74, 7.424], [2.297, 8.33, 6.248]], "N": [[2.652, 3.747, 4.136], [5.591, 8.912, 2.92], [9.481, 1.432, 2.764], [8.224, 7.835, 6.284], [9.338, 8.413, 11.238], [8.844, 3.736, 3.578], [1.069, 3.021, 1.821], [4.284, 8.103, 8.39]], "O": [[8.213, 10.466, 9.708], [9.556, 7.331, 8.672], [1.514, 4.749, 10.538], [10.198, 6.752, 2.086], [2.154, 6.361, 8.413], [4.752, 5.803, 9.229], [6.973, 7.276, 8.705], [9.298, 1.752, 5.571], [0.077, 6.881, 10.545], [9.247, 3.405, 0.729], [8.326, 5.906, 0.309], [10.073, 8.71, 4.579], [3.612, 6.532, 4.498], [10.448, 0.27, 8.523], [8.063, 0.948, 7.747], [1.128, 10.197, 4.678], [8.799, 10.902, 0.985], [0.721, 5.987, 6.341], [3.062, 4.792, 6.586], [4.742, 2.535, 2.707], [6.793, 9.335, 0.335], [1.011, 2.291, 10.335], [3.786, 9.983, 0.117], [0.919, 7.965, 3.304], [2.811, 7.08, 10.701], [7.547, 3.781, 9.794], [7.076, 2.58, 1.64], [2.521, 1.015, 0.707], [5.143, 0.945, 0.688], [4.98, 10.484, 5.003], [7.824, 7.72, 2.164], [5.433, 7.119, 1.017], [10.281, 3.956, 9.67], [5.607, 6.213, 6.714], [1.129, 3.882, 8.12], [0.579, 5.233, 3.465], [10.777, 10.173, 2.546], [8.362, 5.381, 7.293], [3.797, 10.888, 2.595], [8.984, 1.691, 10.122], [1.547, 6.403, 1.397], [0.018, 9.193, 9.42], [1.463, 10.561, 7.564], [6.641, 1.267, 5.688], [6.262, 0.39, 3.004], [4.814, 0.366, 7.451], [11.207, 0.707, 0.757], [4.944, 4.165, 4.855], [10.419, 9.432, 6.987], [8.404, 10.506, 5.664], [4.079, 1.641, 5.191], [0.132, 2.79, 4.44]], "Si": [[1.132, 3.641, 3.302], [5.149, 0.576, 5.937], [1.434, 6.245, 11.04], [8.954, 0.538, 9.055], [1.668, 5.215, 7.332], [5.502, 6.923, 8.119], [0.616, 3.691, 9.678], [3.463, 6.888, 9.224], [5.205, 10.438, 3.369], [8.136, 0.759, 6.125], [9.777, 2.428, 4.133], [8.937, 7.104, 1.091], [8.65, 2.869, 2.125], [0.035, 10.187, 8.135], [0.45, 6.564, 2.568], [8.329, 9.774, 11.209], [8.289, 6.929, 7.723], [3.746, 0.058, 0.977], [0.1, 9.36, 3.8], [6.379, 8.285, 1.579], [9.223, 9.102, 5.938], [10.1, 0.193, 1.793], [8.953, 3.312, 10.382], [4.132, 2.908, 4.135], [1.122, 1.852, 0.678], [10.326, 7.97, 9.916], [3.49, 5.042, 5.025], [5.869, 1.592, 1.996]], "Sr": [[6.204, 7.12, 4.635], [5.216, 10.195, 9.426], [6.227, 5.077, 0.031], [1.554, 1.015, 5.88], [3.351, 8.168, 1.782]]}}, "structure_relaxed_by_dft": {"cubic_cell_side_angstrom": 11.24, "positions_angstrom": {"Ba": [[9.751, 5.72, 5.148], [6.476, 3.749, 7.416], [2.313, 8.326, 6.226]], "N": [[2.668, 3.769, 4.098], [5.575, 8.897, 2.924], [9.487, 1.432, 2.756], [8.203, 7.83, 6.297], [9.305, 8.383, 11.221], [8.837, 3.727, 3.572], [1.062, 3.004, 1.817], [4.285, 8.105, 8.384]], "O": [[8.224, 10.445, 9.688], [9.555, 7.297, 8.659], [1.528, 4.737, 10.521], [10.181, 6.743, 2.093], [2.139, 6.377, 8.398], [4.728, 5.791, 9.212], [6.969, 7.237, 8.715], [9.304, 1.739, 5.564], [0.076, 6.864, 10.543], [9.26, 3.397, 0.723], [8.304, 5.862, 0.349], [10.056, 8.686, 4.578], [3.612, 6.548, 4.468], [10.448, 0.281, 8.498], [8.047, 0.942, 7.733], [1.111, 10.19, 4.683], [8.779, 10.889, 0.982], [0.714, 6.007, 6.315], [3.054, 4.81, 6.565], [4.758, 2.518, 2.714], [6.771, 9.329, 0.333], [1.002, 2.285, 10.306], [3.774, 9.949, 0.129], [0.923, 7.955, 3.302], [2.806, 7.081, 10.694], [7.525, 3.787, 9.78], [7.085, 2.561, 1.622], [2.529, 1.02, 0.688], [5.145, 0.926, 0.688], [4.961, 10.475, 5.007], [7.809, 7.721, 2.165], [5.419, 7.106, 1.016], [10.267, 3.972, 9.649], [5.598, 6.218, 6.698], [1.128, 3.892, 8.098], [0.575, 5.224, 3.472], [10.751, 10.147, 2.54], [8.345, 5.356, 7.268], [3.791, 10.884, 2.602], [8.972, 1.702, 10.1], [1.543, 6.379, 1.401], [0.004, 9.186, 9.427], [1.484, 10.521, 7.57], [6.631, 1.274, 5.667], [6.275, 0.373, 3.002], [4.823, 0.374, 7.454], [11.197, 0.686, 0.741], [4.948, 4.173, 4.85], [10.409, 9.422, 6.981], [8.393, 10.492, 5.647], [4.068, 1.651, 5.195], [0.142, 2.795, 4.442]], "Si": [[1.133, 3.636, 3.296], [5.14, 0.587, 5.933], [1.437, 6.232, 11.028], [8.951, 0.543, 9.036], [1.66, 5.232, 7.312], [5.492, 6.921, 8.114], [0.616, 3.692, 9.654], [3.453, 6.897, 9.21], [5.2, 10.424, 3.372], [8.125, 0.761, 6.109], [9.773, 2.425, 4.126], [8.913, 7.085, 1.098], [8.652, 2.867, 2.117], [0.045, 10.169, 8.134], [0.447, 6.551, 2.575], [8.312, 9.756, 11.194], [8.277, 6.902, 7.72], [3.739, 0.051, 0.978], [0.095, 9.344, 3.796], [6.36, 8.279, 1.579], [9.21, 9.088, 5.938], [10.087, 0.187, 1.786], [8.939, 3.325, 10.366], [4.135, 2.912, 4.129], [1.118, 1.839, 0.666], [10.307, 7.949, 9.909], [3.489, 5.054, 5.004], [5.88, 1.576, 1.993]], "Sr": [[6.214, 7.115, 4.624], [5.215, 10.195, 9.429], [6.189, 5.063, 0.03], [1.524, 1.008, 5.902], [3.341, 8.146, 1.786]]}}, "run_times": ["melt and quench on the learned potential PET-MAD-S 1.6 (with VASP's single points, to correct its pressure), 6 runs (96 to 104 atoms): 5,209 to 8,761 s each on 4 vCPUs (AMD EPYC, Intel Xeon).", "r²SCAN+rVV10 relaxation in VASP, 6 runs (96 to 104 atoms): 318 to 802 s each on 16 vCPUs (AMD EPYC, Intel Xeon).", "r²SCAN response to a field in VASP, 4 runs (96 to 104 atoms): 1,364 to 3,123 s each on 16 vCPUs (AMD EPYC, Intel Xeon).", "r²SCAN+rVV10 force constants in VASP, 4 runs (96 to 104 atoms): 475 to 1,116 s each on 16 vCPUs (AMD EPYC, Intel Xeon).", "r²SCAN+rVV10 elastic constants in VASP, 6 runs (96 to 104 atoms): 668 to 1,673 s each on 16 vCPUs (AMD EPYC, Intel Xeon).", "HSE06 levels in VASP, 4 runs (96 to 104 atoms): 243 to 401 s each on 16 vCPUs (AMD EPYC, Intel Xeon).", "r²SCAN optical spectrum in VASP, 4 runs (96 to 104 atoms): 637 to 969 s each on 16 vCPUs (AMD EPYC, Intel Xeon)."]}